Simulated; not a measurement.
{"formula": "Ti3Te4", "space_group": "C2/m", "property": "a calculation that gave no result", "of": {"calculation": "magnetocrystalline anisotropy", "settings": {"functional": "r2SCAN", "self-consistent": false}}, "method": {"name": "magnetocrystalline anisotropy, for the crystal as relaxed in r²SCAN", "program": "dft"}, "notes": ["The remaining notes are on the crystal's structure and ground state.", "A crystal with this formula and space group has been made, but this one began from another, predicted structure, and needn't have the same arrangement of atoms.", "r²SCAN can give a metal moments that are too large, or that the real one lacks, and can choose the wrong order."], "caution": "The crystal's structure or ground state is in some doubt; see the notes after the results.", "structure": {"cell": {"a": 14.707, "b": 3.875, "c": 7.056, "beta": 119.29}, "sites": [["Ti", "2a", 0, 0, 0], ["Ti", "4i", 0.2496, 0, 0.2021], ["Te", "4i", 0.1099, 0, 0.7684], ["Te", "4i", 0.3639, 0, 0.6956]], "relaxed_in": "r²SCAN", "starting_structure": "a calculated one from the Alexandria database"}, "ground_state": {"method": "r²SCAN", "program": "dft", "energy_above_hull_meV_per_atom": 0, "magnetic_order": "ferrimagnetic", "kind_of_order_is_decided_in_this_method": false}, "notes_on_the_results": {"notes": ["The anisotropy is not settled, since the spins' response to spin–orbit coupling comes out unstable. An unstable response may be the method's fault, or the calculated collinear order may be no minimum.", "The remaining notes are on the crystal's structure and ground state.", "The crystal's relaxation moved far from the starting structure.", "The magnetic order is undecided, since the lowest states are too close to rank with confidence."]}, "run_times": {"this_calculation": ["r²SCAN single point with force-theorem magnetic anisotropy (7 atoms, 240 k-points, spin-polarised): 2.1 min on 16 vCPUs (AMD EPYC).", "pymatgen, Ewald sums of magnetic dipoles: 2 s on 4 vCPUs (AMD EPYC).", "r²SCAN single point with force-theorem magnetic anisotropy, stopped by an error, 3 runs (7 atoms, 240 k-points, 1,920-point k-mesh for the non-self-consistent bands, spin-polarised): 2.0 to 3.8 min each on 16 vCPUs (AMD EPYC), summing to 8.6 min.", "Together these used 2.9 vCPU-hours."]}}